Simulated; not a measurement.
{"formula": "Cu6OF11", "space_group": "P1", "property": "altermagnetism and spin splitting", "method": {"name": "r²SCAN", "program": "dft", "known_error": "Its classing of a given order agreed with a second analysis for all 137 antiferromagnets in our tests, so it is as sure as the calculated order and structure."}, "notes": ["The remaining notes are on the crystal's structure and ground state.", "r²SCAN can choose the wrong magnetic order, or give one to a crystal that really has none."], "caution": "The crystal's structure or ground state is in some doubt; see the notes after the results.", "values": {"is_altermagnet": false, "largest_spin_moment_within_a_sphere_μB": 0.88}, "structure": {"cell": {"a": 3.2, "b": 4.571, "c": 13.791, "alpha": 88.78, "beta": 89.32, "gamma": 84.12}, "sites": [["Cu", "1a", 0, 0, 0], ["Cu", "1a", 0.0083, 0.0267, 0.6598], ["Cu", "1a", 0.4614, 0.4699, 0.5067], ["Cu", "1a", 0.4932, 0.4896, 0.1688], ["Cu", "1a", 0.5101, 0.5096, 0.8312], ["Cu", "1a", 0.9861, 0.9791, 0.3376], ["O", "1a", 0.4981, 0.2209, 0.6119], ["F", "1a", 0.0144, 0.7207, 0.568], ["F", "1a", 0.0328, 0.7004, 0.2357], ["F", "1a", 0.0506, 0.722, 0.898], ["F", "1a", 0.4416, 0.7569, 0.4033], ["F", "1a", 0.4544, 0.7809, 0.0671], ["F", "1a", 0.4876, 0.8046, 0.7309], ["F", "1a", 0.5318, 0.1977, 0.2702], ["F", "1a", 0.5442, 0.2195, 0.9334], ["F", "1a", 0.9333, 0.2601, 0.4388], ["F", "1a", 0.9527, 0.2787, 0.1016], ["F", "1a", 0.9715, 0.2951, 0.7677]], "relaxed_in": "r²SCAN", "starting_structure": "a calculated one from the Materials Project"}, "ground_state": {"method": "r²SCAN", "program": "dft", "energy_above_hull_meV_per_atom": 39, "magnetic_order": "antiferromagnetic"}, "notes_on_the_results": {"notes": ["In the calculated order, spins are opposed in all of the Cu1–Cu1 pairs at 3.20 Å and in all of the Cu2–Cu2 pairs at 3.20 Å. An element's sites are numbered as they come in the structure. The real crystal's pattern can be another.", "It isn't an altermagnet, since a translation takes one spin's atoms to the other's, which makes the two spins' bands the same at every k-point. None of the orders that were searched is one.", "The remaining notes are on the crystal's structure and ground state.", "Without a U, the gap in r²SCAN of a compound with moments on an open d shell can be several times too narrow."]}}